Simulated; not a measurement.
{"formula": "Zr9VO20", "space_group": "P1", "property": "orbital make-up of the electronic states", "method": {"name": "r²SCAN+U (U = 1 eV on V), with Löwdin's projections of the states", "program": "our DFT code", "known_error": "In our tests on eleven compounds of Cr to Ni, VASP's U, which acts on other orbitals than our DFT code's, gave the d states 1 to 9 points more of the valence edge, in one made the lowest empty state another band's, and moved the d states' centre up by up to 0.4 eV and the anion's p down by up to 0.6 in the five where those were compared, while another choice of orbitals often changes a share by 10 to 60% of itself."}, "notes": ["Our DFT code projects the states on free atoms' orbitals, made orthogonal by Löwdin's method, and our own script averages over energy, so counts and shares are approximate.", "A shell's centre is the mean energy of the middle 80% of its filled states, over all its element's atoms, and its marks are the means around their 10% and 90% points. Its count includes its share of the bonds, so a formally empty shell has one too.", "What a shell has below the lowest energy that is counted, as in the 2s bands of N, O and F, is left out, so its count can be short.", "Energies are from the valence-band top, and states are counted down to −12 eV. A shell may have gaps between its marks, so its centre is a mean and needn't be a level. Weight in a distant band can pull a mark far out, and the centre too.", "The U lowers the filled states of the shell that it acts on and raises the empty ones, so these figures depend on its size.", "The shares of the highest filled and the lowest empty state are means over any states that are degenerate with them. Those within 0.3 eV can differ, since a flatter band nearby can outweigh that state.", "The rest of the states lies in shells that aren't named, such as most elements' outer s, or in no orbital, as between the atoms. Most metals' empty p shells aren't projected on, so their neighbours' counts and shares take in part of that weight.", "The remaining notes are on the crystal's structure and ground state.", "r²SCAN+U can choose the wrong magnetic order, or give one to a crystal that really has none.", "A U can give moments to a compound with one d electron that really has none, as it does the metal SrVO₃, and VO₂, whose ions really pair."], "caution": "The crystal's structure or ground state is in some doubt; see the notes after the results.", "structure": {"cell": {"a": 6.427, "b": 6.939, "c": 8.3, "alpha": 80.92, "beta": 84.92, "gamma": 72.43}, "sites": [["Zr", "1a", 0, 0, 0], ["Zr", "1a", 0.0318, 0.4813, 0.9491], ["Zr", "1a", 0.2327, 0.2732, 0.5598], ["Zr", "1a", 0.3909, 0.594, 0.2152], ["Zr", "1a", 0.4432, 0.0791, 0.1481], ["Zr", "1a", 0.5786, 0.4105, 0.8057], ["Zr", "1a", 0.616, 0.8955, 0.7501], ["Zr", "1a", 0.7966, 0.1853, 0.4125], ["Zr", "1a", 0.8362, 0.6796, 0.3468], ["V", "1a", 0.1647, 0.7742, 0.6116], ["O", "1a", 0.0112, 0.8168, 0.8068], ["O", "1a", 0.0296, 0.6595, 0.1347], ["O", "1a", 0.1173, 0.0344, 0.4837], ["O", "1a", 0.1146, 0.2124, 0.1082], ["O", "1a", 0.1905, 0.6266, 0.431], ["O", "1a", 0.2198, 0.4663, 0.7364], ["O", "1a", 0.3006, 0.051, 0.7471], ["O", "1a", 0.3212, 0.8562, 0.054], ["O", "1a", 0.4003, 0.4161, 0.0213], ["O", "1a", 0.42, 0.2582, 0.34], ["O", "1a", 0.4631, 0.692, 0.6561], ["O", "1a", 0.5148, 0.8125, 0.3076], ["O", "1a", 0.596, 0.2236, 0.6202], ["O", "1a", 0.6412, 0.0562, 0.9395], ["O", "1a", 0.7165, 0.4556, 0.2483], ["O", "1a", 0.7084, 0.6231, 0.8981], ["O", "1a", 0.8078, 0.0145, 0.2203], ["O", "1a", 0.8095, 0.8597, 0.5361], ["O", "1a", 0.9042, 0.2719, 0.8514], ["O", "1a", 0.9103, 0.41, 0.5064]], "relaxed_in": "r²SCAN+U (U = 1 eV on V)", "starting_structure": "a calculated one from the Alexandria database"}, "values": {"filled_shells": {"Zr 4d": {"electrons_per_atom": 1.7, "centre_eV": -4.16, "lower_mark_eV": -5.4, "upper_mark_eV": -2.2}, "V 3d": {"electrons_per_atom": 2.9, "centre_eV": -3.25, "lower_mark_eV": -5.3, "upper_mark_eV": 0.0}, "O 2p": {"electrons_per_atom": 4.9, "centre_eV": -3.22, "lower_mark_eV": -5.2, "upper_mark_eV": -1.5}}, "shares_within_0.3_eV_of_the_valence_band_top_percent": {"V 3d": 67, "O 2p": 26, "Zr 4d": 4, "the rest": 2}, "shares_within_0.3_eV_of_the_conduction_band_bottom_percent": {"V 3d": 75, "O 2p": 17, "Zr 4d": 6, "the rest": 2}, "shares_of_the_highest_filled_state_percent": {"V 3d": 66, "O 2p": 28, "Zr 4d": 3, "the rest": 2}, "shares_of_the_lowest_empty_state_percent": {"V 3d": 75, "O 2p": 15, "Zr 4d": 8, "the rest": 2}, "other_spins_edge_below_the_valence_band_top_eV": 0.86, "other_spins_edge_above_the_conduction_band_bottom_eV": 0.82, "top_and_bottom_have_opposite_spins": false}, "ground_state": {"method": "r²SCAN+U", "program": "our DFT code", "energy_above_hull_meV_per_atom": 48, "magnetic_order": "ferromagnetic", "kind_of_order_is_decided_in_this_method": false}, "notes_on_the_results": {"notes": ["The remaining notes are on the crystal's structure and ground state.", "The magnetic order is undecided, since the lowest states are too close to rank with confidence.", "The electrons with a U may settle in several states, and this is the lowest that a search found in this cell."]}, "run_times": {"this_property": ["Our DFT code, r²SCAN+U single point with density of states (30 atoms, 48 k-points, 567-point k-mesh for the density of states, spin-polarised): 6.9 min on 16 vCPUs (AMD EPYC)."]}}